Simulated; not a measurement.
{"formula": "Y2Co3Ga", "space_group": "P6_3/mmc", "property": "magnetocrystalline anisotropy and orbital moments", "method": {"name": "r²SCAN with spin–orbit coupling, in the projected form, by second variation, summed by tetrahedra, without the spins' canting", "program": "dft", "known_error": "On 20 ferromagnetic metals in our tests, given their measured structures and orders, it had the measured easy direction for 16 and the anisotropy constant within a factor of two for 10, but another order can reverse its sign. r²SCAN has no unique form for spins that can tilt. On 60 random magnets with small cells, in the DFT code but with smearing, older PAW data and coarser k-meshes, the spin–orbit part in its multicollinear form, which we trust less, differed from the projected form's by a median of 21%, and had the other sign for 6."}, "notes": ["The anisotropy is for 0 K, and includes the dipolar energy. We haven't tested the orbital moments against measurements.", "The remaining notes are on the crystal's structure and ground state.", "r²SCAN puts the magnetic metals Cr, Fe and Co too low in energy beside many of their compounds, so one that has been made can seem unstable, most of all where that element is among its competing phases.", "r²SCAN can give a metal moments that are too large, or that the real one lacks, and can choose the wrong order."], "structure": {"cell": {"a": 5.137, "c": 8.709}, "sites": [["Y", "4f", "1/3", "2/3", 0.0702], ["Co", "6h", 0.8275, 0.655, 0.25], ["Ga", "2a", 0, 0, 0]], "relaxed_in": "r²SCAN", "starting_structure": "a calculated one from the Alexandria database"}, "values": {"anisotropy_constant_MJ_per_m3": -0.51, "anisotropy_energy_meV_per_magnetic_atom": -0.11, "easy_plane_at_right_angles_to": "c", "direction_is_clear_of_the_k_point_error": true, "field_that_turns_it_out_of_the_plane_T": 2.8, "spin_magnetisation_T": 0.46, "orbital_moments_μB": {"spins along c": {"Y": -0.003, "Co": 0.083}, "spins along a": {"Y": -0.013, "Co": 0.084}}}, "ground_state": {"method": "r²SCAN", "program": "dft", "energy_above_hull_meV_per_atom": 70, "magnetic_order": "ferromagnetic"}, "notes_on_the_results": {"notes": ["Spin–orbit coupling is added to the collinear state by second variation. In r²SCAN the spin moments within atomic spheres are Y −0.23, Co 1.76 μB.", "The spins lie in the plane at right angles to c. Along c they cost 0.106 meV per magnetic atom more, so K = −0.51 MJ/m³, to within about 0.08 from the k-points and how they are summed.", "In meV per magnetic atom, the energy along a less that along c is made of −0.053 from spin–orbit coupling in second variation with smearing, −0.034 from removing the smearing and −0.019 from the dipolar fields between the atoms (without a sample's shape). Half the change in each element's spin–orbit energy is Y −0.068, Co +0.003, Ga +0.010. That splits what two elements cause together equally between them, and would add up to the first part if second order were exact. The shares leave out what removing the smearing adds, so they are at best a rough guide to which element causes the anisotropy.", "Orbital moments are means over a site's atoms, projected on orthogonalised (Löwdin) atomic orbitals, in second variation, and positive where parallel to the atom's spin.", "As a magnet it has no easy axis, and so no magnetic hardness.", "The dipolar part is summed over the spin density of the run without spin–orbit coupling. It leaves out each atom's field on itself, taking an atom to be all the points that lie nearest to it. With touching spheres as the atoms, it would be −0.016 meV per magnetic atom, in place of −0.019.", "In its projected form, r²SCAN sees the spin density only along the direction that is being tested, so a tilt of the spins away from that direction has no exchange field. Symmetry lets the spins cant when they lie along some of these directions. The projected form leaves out the energy of that canting, which can exceed the whole anisotropy, and reverse its sign.", "The finest k-mesh has 8,640 points. The directions' energies are summed on it by tetrahedra, which have no smearing but converge more slowly with the k-mesh. The density, the spin and orbital moments and the elements' shares have a Gaussian smearing of 0.1 eV. The PAW data and the cutoff, of 561 eV, are the defaults of the DFT code."]}, "run_times": {"this_property": ["r²SCAN single point (12 atoms, 320 k-points, spin-polarised): 37 s on 4 vCPUs (Intel Xeon).", "NumPy and SciPy, dipolar sum over the spin density: 10 s on 4 vCPUs (Intel Xeon).", "r²SCAN single point with force-theorem magnetic anisotropy, continued from the converged state, 2 runs (12 atoms, 320 k-points, spin-polarised): 4.8 min (2,560-point k-mesh for the non-self-consistent bands) and 8.8 min (8,640-point k-mesh for the non-self-consistent bands) on 4 vCPUs (Intel Xeon).", "Together these used 58 vCPU-minutes."]}}